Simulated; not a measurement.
{"formula": "Pd5Al", "space_group": "P-62m", "property": "orbital make-up of the electronic states", "method": {"name": "r²SCAN, with Löwdin's projections of the states", "program": "our DFT code", "known_error": "In our tests on 61 crystals, our DFT code and VASP agreed within 0.05 eV on a centre and 1 point on a share nine times in ten, but another choice of orbitals often changes a share by 10 to 60% of itself, and typically moves a centre by 0.1 eV, or by 0.3 for an early metal's d and 0.7 for a metal's p."}, "notes": ["Our DFT code projects the states on free atoms' orbitals, made orthogonal by Löwdin's method, and our own script averages over energy, so counts and shares are approximate.", "A shell's centre is the mean energy of the middle 80% of its filled states, over all its element's atoms, and its marks are the means around their 10% and 90% points. Its count includes its share of the bonds, so a formally empty shell has one too.", "Energies are from the Fermi level, and states are counted down to −12 eV, or −17 for Al 3p. A shell may have gaps between its marks, so its centre is a mean and needn't be a level. Weight in a distant band can pull a mark far out, and the centre too.", "Densities of states are of both spins, and are converged to about 5%, except beside narrow peaks and in dips. Those at the Fermi level are averaged over about 0.1 eV, so beside a steep edge they take in its tail.", "The rest of the states lies in shells that aren't named, such as most elements' outer s, or in no orbital, as between the atoms. Most metals' empty p shells aren't projected on, so their neighbours' counts and shares take in part of that weight."], "caution": "The crystal's structure or ground state is in some doubt; see the notes after the results.", "values": {"filled_shells": {"Pd 4d": {"electrons_per_atom": 9.3, "centre_eV": -2.64, "lower_mark_eV": -4.7, "upper_mark_eV": -0.6}, "Al 3p": {"electrons_per_atom": 1.9, "centre_eV": -3.78, "lower_mark_eV": -5.4, "upper_mark_eV": -1.1}}, "states_at_the_fermi_level_per_eV_per_atom": 0.68, "mean_states_per_eV_per_atom_in_ranges_from_the_fermi_level": {"−1.5 to 0 eV": 1.55, "−0.3 to 0 eV": 1.02, "0 to 0.3 eV": 0.4, "0 to 1.5 eV": 0.36}, "shares_at_the_fermi_level_percent": {"Pd 4d": 84, "Al 3p": 5, "the rest": 11}, "states_at_the_fermi_level_per_eV_per_atom_of_its_element": {"Pd 4d": 0.69, "Al 3p": 0.2}}, "structure": {"cell": {"a": 4.76, "c": 4.483}, "sites": [["Pd", "2c", "1/3", "2/3", 0], ["Pd", "3g", 0.3287, 0, 0.5], ["Al", "1a", 0, 0, 0]], "relaxed_in": "r²SCAN", "starting_structure": "a calculated one from the Alexandria database"}, "ground_state": {"method": "r²SCAN", "program": "our DFT code", "energy_above_hull_meV_per_atom": 41, "magnetic_order": "none"}, "notes_on_the_results": {"notes": ["Within 1.5 eV of the Fermi level the density of states, per eV and atom and averaged over about 0.1 eV, is highest (2.03) at −0.45 eV. Within 1.5 eV of the Fermi level it is lowest (0.28) at the upper end of that range.", "The remaining notes are on the crystal's structure and ground state.", "The crystal lies 41 meV per atom above another structure of this formula, one from the Materials Project in space group Pnma."]}, "run_times": {"this_property": ["Our DFT code, r²SCAN single point with density of states (6 atoms, 648 k-points, 3,840-point k-mesh for the density of states): 51 s on 4 vCPUs (Intel Xeon)."]}}